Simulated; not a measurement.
{"formula": "RbTlNpTe3", "space_group": "P2_1/m", "property": "Mössbauer parameters", "of": {"nucleus": "237Np"}, "method": {"name": "r²SCAN+rVV10", "program": "dft", "known_error": "In our tests its isomer shifts missed 6 measured ones by 6 mm/s on average, of a range of 92."}, "notes": ["The parameters are for atoms at rest. They are calculated with harder PAW data than usual. Velocities are for the γ ray of 59.54 keV. The coupling is eQVzz, for the ground level's tabulated quadrupole moment Q of +3886 mb (Stone, IAEA, INDC(NDS)-0833, 2021).", "The isomer shift is against NpAl₂, from the density at the nucleus by a straight line that is fitted to the measured shifts of 6 sites. So few sites, of which only one is in a metal, make the known error itself unsure. The one of Np(VI) was missed by 16 mm/s when it was left out of the fit. We haven't compared this nucleus's calculated couplings with measured ones.", "Spin–orbit coupling is left out, which can move the gradients at and beside Tl, Np and Te. In our tests it moved some heavy elements' by next to nothing, and Bi's in Bi₂Se₃ by over half.", "The gradients are those of the magnetic state, whose order, uneven filling of the orbitals or slight distortion can give a site a gradient or an asymmetry that the structure's symmetry forbids.", "The remaining notes are on the crystal's structure and ground state.", "A partly filled 5f shell has several states in r²SCAN, and a calculation can end in one that is up to 0.1 eV per atom above the lowest, with another gap and another ranking of the magnetic orders. In our tests, r²SCAN's volumes for metals with moments on uranium, plutonium or americium ran from 6% too small to 15% too large.", "The ground state's moments on neptunium are the spins alone, without the orbital moments that spin–orbit coupling brings. The real moments on neptunium, and their order, may be quite different, and in many such metals they vanish.", "DFT can miss strong correlation in the 5f bands of neptunium, so the real states at the Fermi level may be quite different.", "r²SCAN+rVV10 can give a metal moments that are too large, or that the real one lacks, and can choose the wrong order."], "caution": "The crystal's structure or ground state is in some doubt; see the notes after the results.", "values": {"sites": {"Np": {"isomer_shift_mm_per_s": 14, "quadrupole_coupling_mm_per_s": null}}}, "structure": {"cell": {"a": 10.091, "b": 4.409, "c": 10.37, "beta": 103.43}, "sites": [["Rb", "2e", 0.1784, 0.25, 0.2162], ["Tl", "2e", 0.1187, 0.25, 0.5457], ["Np", "2e", 0.6517, 0.25, 0.1618], ["Te", "2e", 0.1296, 0.25, 0.8427], ["Te", "2e", 0.5647, 0.25, 0.8524], ["Te", "2e", 0.6722, 0.25, 0.4632]], "relaxed_in": "r²SCAN+rVV10", "starting_structure": "a calculated one from the Alexandria database"}, "ground_state": {"method": "r²SCAN+rVV10", "program": "dft", "energy_above_hull_meV_per_atom": 76, "magnetic_order": "antiferromagnetic", "kind_of_order_is_decided_in_this_method": false}, "notes_on_the_results": {"notes": ["At Np the calculation gives a quadrupole coupling eQVzz of +12.31 mm/s, from Vzz = +6.29 at 51° to its shortest bond (to Te) and η = 0.94 (a coarser mesh of k-points changes it by 2.28 mm/s), with Vzz in 10²¹ V/m².", "No quadrupole coupling is given as a value, since the f shell may be partly filled, and this calculation can't be relied on for which of its orbitals are filled.", "No hyperfine field is given, since at Np it usually comes mostly from the 5f electrons' orbital moment, which needs spin–orbit coupling.", "The remaining notes are on the crystal's structure and ground state.", "The magnetic order is undecided, since the lowest states are too close to rank with confidence.", "Spin–orbit coupling takes the ground state's density of states at the Fermi level from 0.25 to 0.44 per eV per atom."]}, "run_times": {"this_property": ["r²SCAN+rVV10 single point with electric field gradients, 2 runs (24 atoms, spin-polarised, 800 eV cutoff): 20 min (96 k-points) and 2.2 h (216 k-points) on 32 vCPUs (Intel Xeon)."]}}